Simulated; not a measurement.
{"film": "amorphous In–Ga–Zn oxide (In:Ga:Zn = 3:2:1)", "defect": "one H in an oxygen vacancy", "method": "Plane-wave PAW DFT in VASP 6.6.1, with the potentials In_d, Ga_d_GW, Zn, O and H, at 450 eV, in a periodic amorphous cell of about 72 metal atoms, made self-consistent at the one k-point (¼, ¼, ¼). Each run begins with a rough one in PBEsol, which in a charged cell gives a BRMIX warning, as it starts from neutral atoms. Every run is a single point at a structure that r²SCAN relaxed in our DFT code, in a cell that a learned potential had quenched. A defect's structure is a minimum from a search about one site. It needn't be the lowest there, nor its charge the stable one. The cell has one defect for about 100 O, and a uniform background cancels any charge. Its O are matched to the perfect film's by the least movement, which also names any vacant site, and a distance from the defect is from the nearest of that site and its H. r²SCAN and LAK are meta-GGAs, and HSE06 is a screened hybrid. A quadrupole coupling, as NMR sees it, is C_Q = eQV_zz/h, where V_zz is the largest principal value in size of the electric field gradient at the nucleus, with the atoms at rest and no spin. η is that tensor's asymmetry, from 0 to 1, and near 1 the sign of C_Q means little. Q is 2.85783 for ²H, −25.58 for ¹⁷O, 772 for ¹¹⁵In, 107 for ⁷¹Ga and 122 for ⁶⁷Zn, in mb (Pyykkö, Mol. Phys. 116, 1328, 2018), the last good to 8%. The cores are frozen, so their polarisation is left out. The atoms described are any H, any hydroxyl's O, the nearest metal to any H on metal and, where electrons are trapped, the nearby metal or pair of metals whose spheres gain most s electrons in r²SCAN. Beside an H, those must also match the metals that hold the electrons in our DFT code. If that leaves no O or no metal, the most changed one is added, which is that within 4 Å whose 1s level the defect moves most, up or down. In, Ga and Zn count as bonded to O within 2.65, 2.35 and 2.5 Å, and to H within 2.45, 2.2 and 2.25, and H to O within 1.3.", "film's_making": "The film is modelled by 8 cubic, periodic and stoichiometric cells of 174 atoms, with no surface and no hydrogen of their own. A learned potential cooled each from a melt, at 10 K/ps from 1,900 to 700 K, at no pressure. r²SCAN relaxed the cells to zero pressure, though a cube keeps a shear stress of about 1 GPa, and aged them: it put a vacancy (neutral, and +2) or a proton at each O, or a hydride beside each metal atom, relaxed, undid that and relaxed again, and kept any form that was over 0.04 eV lower with no O–O or metal–metal bond. A wider search can still find lower ones. A sputtered or ALD film isn't made so, and its structure may differ.", "known_errors": "Against PySCF's r²SCAN with all electrons in 11 small molecules, the gradients at In, Ga and Zn were on average 10 to 12% too small with the usual potentials, and 2 to 4% with semicore ones, which free the next s and p shells. With either they were about 4% too small at O, and 3% too large at H. In four cells of amorphous InGaZnO₄, semicore potentials raised In's by 10%, Ga's by 9% and Zn's by 4%. No value here is corrected for that. In five defects' cells with the usual potentials, a cutoff of 600 eV or four k-points moved an element's in r²SCAN by under 1% on average. No larger cell was tried, and no second code has repeated a film.", "lab_check": "Against seven measured couplings of Zn, Ga and O in crystalline oxides and hydroxides, r²SCAN's median miss was 20%, which misses our bar of 15%, LAK's 20% and HSE06's 18%. r²SCAN's were 20 to 26% too small at three Ga, 43% at the one Zn, and up to 17% too large at three O. With semicore potentials, which we tried afterwards, its median miss was 18%. We found none at In or H, or in a film.", "series": "Quadrupole couplings: single H atoms in oxygen vacancies in amorphous In–Ga–Zn oxide (In:Ga:Zn = 3:2:1)", "cell": {"name": "cell 7, site 76", "atoms_with_no_defect": "In36 Ga24 Zn12 O102", "side_Å": 13.07, "film's_density_g/cm³": 6.15}, "charge": "+1", "hydrogen_is": "H on metal", "metals_about_the_vacant_site_in_the_perfect_film": "In3", "atoms_within_4_Å_of_the_defect_or_described_below,_by_their_numbers_in_this_cell,_xyz_in_Å": "the vacant site: 0.17 -0.09 0.17; H 173: 0.00 0.00 0.00; In 14: -1.06 -0.21 -1.44; In 34: -0.27 2.33 0.26; O 81: 2.22 -0.54 1.85; O 88: -2.19 1.67 -0.28; O 83: -0.24 1.97 -2.01; O 93: 1.78 2.37 0.27; O 147: -2.52 -1.68 -0.87; In 27: -1.73 0.44 2.70; In 31: 2.98 -1.72 0.32; O 132: -0.71 -3.22 0.46; O 98: -0.51 -1.77 -2.81; O 123: -0.81 2.30 2.39; Ga 45: 1.28 -1.16 3.30; O 171: 2.69 -1.64 -1.73; In 25: 3.04 1.39 1.55; O 112: 0.04 0.10 3.73; O 106: 3.94 0.21 -0.06; O 97: -2.57 -1.43 2.46; O 154: -2.63 0.44 -2.73; Ga 37: 0.62 -3.81 1.53", "nuclei": [{"nucleus": "²H of atom 173", "is": "an H on metal", "neighbours_(and_how_many_O_each_metal_has)": "In at 1.80 Å (5 O), In at 2.36 Å (5 O); nearest O at 2.77 and 2.83 Å", "C_Q_MHz": {"r²SCAN": 0.043, "LAK": 0.045, "HSE06": 0.044}, "η": {"r²SCAN": 0.25, "LAK": 0.26, "HSE06": 0.26}}, {"nucleus": "¹⁷O of atom 106", "is": "the most changed O within 4 Å", "neighbours_(and_how_many_O_each_metal_has)": "Ga at 1.93 Å (4 O), In at 2.17 Å (5 O), In at 2.19 Å (5 O), In at 2.20 Å (5 O)", "from_the_defect_Å": 3.79, "in_the_perfect_film": "Ga at 1.89 Å (4 O), In at 2.18 Å (5 O), In at 2.19 Å (5 O), In at 2.37 Å (5 O)", "moved_from_there_Å": 0.17, "in_the_perfect_film_in_r²SCAN": {"C_Q_MHz": 3.7, "η": 0.81}, "C_Q_MHz": {"r²SCAN": -2.37, "LAK": -2.37, "HSE06": -2.31}, "η": {"r²SCAN": 0.68, "LAK": 0.63, "HSE06": 0.75}}, {"nucleus": "¹¹⁵In of atom 14", "is": "the nearest metal to an H on metal", "neighbours": "O at 2.14, 2.14, 2.15, 2.40 and 2.49 Å; H at 1.80 Å; nearest metal In at 3.16 Å", "from_the_defect_Å": 1.8, "in_the_perfect_film": "O at 2.08, 2.13, 2.14, 2.15, 2.39 and 2.40 Å; nearest metal In at 3.10 Å", "moved_from_there_Å": 0.05, "in_the_perfect_film_in_r²SCAN": {"C_Q_MHz": -232, "η": 0.43}, "C_Q_MHz": {"r²SCAN": -325, "LAK": -320, "HSE06": -340}, "η": {"r²SCAN": 0.28, "LAK": 0.28, "HSE06": 0.29}}], "other_atoms_within_4_Å": {"columns": "the atom (and its neighbours), its distance from the defect in Å, C_Q in MHz in the perfect film in r²SCAN, the same here in r²SCAN, LAK and HSE06, and η here in r²SCAN", "rows": ["In 34 (5 O and 1 H, was 6 O) 2.36 224 224 222 237 0.82", "O 81 (In2Ga) 2.69 5.06 4.97 4.52 5.24 0.13", "O 88 (In4) 2.77 -2.82 -2.69 -2.45 -2.90 0.34", "O 83 (In4) 2.83 -2.95 -2.76 -2.45 -3.03 0.16", "O 93 (In2Zn) 2.95 4.46 4.36 3.93 4.64 0.43", "O 147 (In4) 3.15 -1.90 -1.74 -1.60 1.90 0.99", "In 27 (5 O) 3.21 454 428 424 447 0.36", "In 31 (5 O) 3.25 275 364 359 381 0.06", "O 132 (In2Ga) 3.26 -4.94 5.11 4.76 5.33 0.94", "O 98 (In2Ga) 3.36 5.93 5.91 5.55 6.10 0.64", "O 123 (In3Ga) 3.41 -3.01 2.95 2.74 3.14 0.96", "Ga 45 (4 O) 3.49 14.0 15.2 15.3 15.8 0.94", "O 171 (InGaZn) 3.52 5.83 4.91 4.57 5.09 0.27", "In 25 (5 O) 3.52 129 -127 -126 -135 0.65", "O 112 (In2Ga) 3.57 3.68 3.93 3.75 4.03 0.52", "O 97 (In3Ga) 3.81 -2.52 -2.33 -2.14 -2.47 0.91", "O 154 (In3Ga) 3.82 3.10 3.10 2.89 3.29 0.55", "Ga 37 (4 O) 3.98 20.2 23.3 23.5 24.3 0.30"]}, "run_times": ["r²SCAN ground state, with core levels and field gradients, in VASP, 2 runs (174 atoms): 679 to 1,096 s each on 16 vCPUs (AMD EPYC, Intel Xeon).", "LAK ground state, with core levels and field gradients, in VASP (174 atoms): 1,188 s on 16 vCPUs (AMD EPYC).", "HSE06 ground state, with core levels and field gradients, in VASP (174 atoms): 3,988 s on 16 vCPUs (AMD EPYC)."]}